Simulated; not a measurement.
{"formula": "Mn5Co3", "space_group": "Cmmm", "property": "surface energy and work function", "of": {"face": "(1 0 0)", "terminations": ["Mn3Co, with Mn2Co2 at 2.04 Å beneath it as cut", "Mn2Co2, with Mn3Co at 2.04 Å beneath it as cut"]}, "method": {"name": "r²SCAN on a slab", "program": "dft", "known_error": "In our r²SCAN tests on four faces of Fe and Ni, work functions were 0.25 to 1.0 eV too low, and Fe's mean surface energy matched measurement; other magnets' are untested."}, "notes": ["The slab was started in the crystal's magnetic order, and no other was tried at the face.", "The surface stress is rough: in our test on one face of a metal, it went from 0.8 to 1.9 N/m with the mesh and the thickness.", "The moments are sizes, for each element's outermost atoms, however deep those lie. Each is within a sphere whose radius is about 0.4 of its atom's shortest bond, so a change in that bond at the face changes the value by that alone.", "The cut breaks 33.4 Mn–Co (2.50 to 2.87 Å), 25.1 Mn–Mn (2.52 to 2.89 Å) and 8.4 Co–Co (2.91 Å) bonds per nm², for the two new faces together.", "The slab's two sides differ, so its energy and stress are their means, and any pair of numbers is in the order of the terminations.", "The slab is bare and stoichiometric. A learned potential (PET-OMat) chose its cut and starting positions, from which r²SCAN relaxed it, with its middle held. A reconstruction may have been missed, and no other thickness was tried.", "The remaining notes are on the crystal's structure and ground state.", "r²SCAN puts the magnetic metals Cr, Fe and Co too low in energy beside many of their compounds, so one that has been made can seem unstable, most of all where that element is among its competing phases.", "r²SCAN can give a metal moments that are too large, or that the real one lacks, and can choose the wrong order.", "r²SCAN's large moments on Mn made several metals' volumes over 5% too large in our tests."], "caution": "The crystal's structure or ground state is in some doubt; see the notes after the results.", "structure": {"cell": {"a": 8.179, "b": 5.862, "c": 4.084}, "sites": [["Mn", "2a", 0, 0, 0], ["Mn", "4e", 0.25, 0.25, 0], ["Mn", "4j", 0, 0.2642, 0.5], ["Co", "2b", 0.5, 0, 0], ["Co", "4h", 0.2458, 0, 0.5]], "relaxed_in": "r²SCAN", "starting_structure": "a calculated one from the Alexandria database", "slab": {"atoms": 24, "thickness_A": 12.3, "surface_cell": {"a": 4.08, "b": 5.86, "gamma": 90.0}}}, "values": {"mean_surface_energy_J_per_m2": 2.31, "work_function_eV": [4.61, 4.44], "mean_tensile_surface_stress_averaged_over_directions_N_per_m": -0.4, "outer_atoms_move_out_from_slab_middle_A": [{"Mn": {"least": -0.09, "greatest": 0.14}, "Co": 0.09}, {"Co": -0.03, "Mn": 0.03}], "moment_within_spheres_of_topmost_atoms_μB": [{"Mn": {"least": 3.54, "greatest": 3.96}, "Co": 1.89}, {"Mn": 3.69, "Co": 1.77}], "their_moment_within_spheres_in_the_crystal_μB": [{"Mn": 3.32, "Co": 1.64}, {"Mn": 3.29, "Co": 1.53}]}, "ground_state": {"method": "r²SCAN", "program": "dft", "energy_above_hull_meV_per_atom": 53, "magnetic_order": "ferrimagnetic"}, "notes_on_the_results": {"notes": ["The remaining notes are on the crystal's structure and ground state.", "The crystal's relaxation moved far from the starting structure."]}, "run_times": {"this_property": ["The learned potential PET-OMat, first guess at the structure, which DFT may not use (8 atoms): 10 s on 4 vCPUs (Intel Xeon).", "The learned potential PET-OMat, screening and relaxations of candidate slabs, 3 runs (at most 96 atoms): from 23 s (1 face) to 2.7 min (12 faces) on 16 vCPUs (AMD EPYC), summing to 4.0 min.", "r²SCAN relaxation in a fixed cell, 2 runs (24 atoms, spin-polarised, cell with vacuum, 6 steps): 2.4 min (63 k-points) and 4.4 min (64 k-points) on 4 vCPUs.", "r²SCAN relaxation in a fixed cell, 2 runs (spin-polarised, cell with vacuum): 89 s (24 atoms, 72 k-points, 5 steps) and 2.9 min (48 atoms, 40 k-points, 6 steps) on 16 vCPUs.", "r²SCAN single point, 2 runs (24 atoms, spin-polarised, cell with vacuum): 2.9 min (121 k-points) and 5.4 min (140 k-points) on 4 vCPUs.", "r²SCAN single point, 2 runs (spin-polarised): 57 s (8 atoms, 2,156 k-points) and 2.8 min (24 atoms, 154 k-points, cell with vacuum) on 16 vCPUs (Intel Xeon).", "r²SCAN single point (48 atoms, 77 k-points, spin-polarised, cell with vacuum): 7 s on one H100 GPU.", "r²SCAN single point, 2 runs (spin-polarised): 25 s (8 atoms, 2,240 k-points) and 44 s (16 atoms, 1,078 k-points) on 16 vCPUs (AMD EPYC).", "r²SCAN single point (8 atoms, 1,936 k-points, spin-polarised): 49 s on 4 vCPUs (Intel Xeon 6975P-C).", "Together these used 4.6 vCPU-hours and 7 s of an H100.", "These runs were for 4 cuts of its faces together."]}}